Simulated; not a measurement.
{"property": "capture of carriers at a defect's level", "host": "α-Al₂O₃", "formula": "Al2O3", "space_group": "R-3c", "defect": "Ga on a site of Al next to a vacancy of Al", "symbol": "Ga_Al–v_Al", "level": "(0/-1)", "series": ["Capture at the levels of Ga_Al–v_Al in α-Al₂O₃", "Capture at the (0/-1) level of Ga_Al in α-Al₂O₃, alone and with a neighbouring defect", "Capture at the (0/-1) level of v_Al in α-Al₂O₃, alone and with a neighbouring defect"], "method": "Every value is calculated by DFT, and not measured, in our plane-wave PAW DFT code. Each is under its method's name: the screened hybrid HSE06; DD-r²SCAN, which is r²SCAN with a share of 1/ε∞ = 0.322 of unscreened exact exchange; the middle-range hybrid HISS; or plain r²SCAN, whose gap is too narrow. The cell has 190 sites, on r²SCAN's lattice, with one mean-value k-point and smooth cutoffs centred on 510 eV (HSE06 and HISS) and 540 eV (DD-r²SCAN and r²SCAN). Each charge's start came from a search of many sites, shapes and spins in r²SCAN and HSE06, on an earlier build. HSE06 relaxed those starts. To find two states that a downhill path joins, one charge's structure is then given the other charge and relaxed. Each method relaxed both states at those spins, and followed each along the line through the minima, with closed shells kept unpolarised. Lower electronic states were searched for at both minima's structures, and not at the other points. The points take a looser SCF tolerance than the default, which moved a test's energy by under 0.2 meV. Where the carrier leaves its orbital on the defect, the difference of the two curves is extended as a straight line. Levels have Kumagai and Oba's correction (Phys. Rev. B 89, 195205), and count from that method's own band edges. The ions beyond the cell are added, as a second vibration that a point charge displaces, to the relaxation energies, Huang–Rhys factors, light, barriers and cross-sections. Cross-sections follow Alkauskas, Yan and Van de Walle (Phys. Rev. B 90, 075202), on each method's anharmonic curves. All take HSE06's electron–phonon coupling with the bands within 26 meV of the edge, uncorrected for the cell's charge, and a point charge's Sommerfeld factor at HSE06's harmonic mean mass. That analysis is by our own code. There is no spin–orbit coupling, dispersion term, vibrational entropy or narrowing of the gap by vibrations.", "lab_check": {"result": "This kind missed most of the marks that were set before it was compared with measurements. Only its levels passed. The figures are HSE06's, mostly for Si, Ge and GaN, and no gate oxide or silicon nitride was checked.", "levels": "Passed in HSE06 and DD-r²SCAN, and missed in the other two. 55 of 57 were found, and missed by 0.13 eV on average (10% of the gap), and by up to 0.67. DD-r²SCAN's missed by 0.13, HISS's by 0.18 and r²SCAN's by 0.28. Differences within a host missed by 0.14 eV, which is 90% of their mean size, though those over 0.2 eV had the right sign in 93% of pairs. The only three in oxides (Ga₂O₃ and ZnO) were all about 0.4 eV too shallow (34 to 71% of their depth). HSE06's gaps of GaN and AlN are 8% too narrow, and the other hybrids' 5 to 16% too wide. Oxides' gaps may be further off.", "relaxation_energies": "Missed. 20 were too large by 0.17 eV on average (53% of the measured mean), as an offset and not a factor, and the other hybrids' were larger still. In GaN about 0.07 eV of that comes from how the measured ones are defined. Changes within a host were good to 28%, and those over 0.1 eV had the right sign in 96% of pairs. Ten phonon energies were 37% too low, largely as they leave out the ions beyond the cell.", "light": "Missed. All 16 energies were too low, by 0.45 eV on average (17%; DD-r²SCAN's missed by 12% and HISS's by 11%) and by up to 1.3 in ZnO, though changes over 0.2 eV within a host all had the right sign. Ten widths in GaN were within 11% on average, but their order was unreliable.", "cross_sections": "Missed badly. 30 of 44 got a value. The 16 that release under three times their relaxation energy were off by a median factor of 10, and by up to 10⁵. The other 14 were off by a median factor of about 6,000, and by up to 10¹⁰ or more, nearly all too low, as were all 7 at attractive centres.", "barriers": "Missed. The cross-sections' own had a value for only 11, which missed by 0.02 eV on average, or as much as their size. Of the 16 classical barriers on the curves, 8 were under 0.1 eV, and the rest were 0.12 to 2.3 eV. So a high barrier or a small cross-section here doesn't show that the real capture is slow."}, "known_error": "A random sample, of 69 levels of 25 defects, was repeated in HSE06 in a cell about twice as large, at one k-point. In gaps over 2 eV the levels moved by 0.3% of the gap on average, the relaxation energies by 1.5% of their mean and the barriers by 5% of theirs. In narrower gaps those were 1.3%, 7% and 27%, the last mostly in a few cases. Cross-sections typically moved under twofold, but at worst by over 10⁵ (in Ge). By the later, fuller set of those repeats, about one in nine distances between the minima, and one in seven Huang–Rhys factors, moved by 10% or more. Searching 26 crossings in all coordinates changed their barriers by about 20% of their mean, and lowered 5 by over 0.1 eV. In a small cell, VASP's HSE06 repeated 172 sums of the two relaxation energies to 0.3% of their mean in the wider gaps, and to 0.5% in the narrower. In one more it ended in another electronic state, and was 55% higher. A barrier that rests on an extended curve is rough. Searching 61 defects again, with three times the random moves, found a lower state at 7 of their 183 stable charges (4%).", "definitions": "Q is the mass-weighted distance along the straight line from the higher charge's minimum (x = 0) to the lower's (x = 1). A charge's relaxation energy is its energy at the other's structure above its own minimum. Its phonon energy is from the cell's curvature along Q about that minimum, and its Huang–Rhys factor counts the phonons in its relaxation. A barrier on the curves is the least classical energy at which the two states meet, with the carrier at its band's edge. Tunnelling or a crossing off the line can make a real activation energy far lower, and a repulsive centre's field adds to it. Marcus's is (released − λ)²/4λ, for the mean relaxation energy λ, where the two are within twofold. A capture is inverted if it releases more than the final charge's relaxation energy. Light's energies are vertical ones, between the level and that band's edge. They're given where they lie in the gap and both charges keep the carrier on the defect, and don't show that it glows. A width is at half height, for a Gaussian. It takes one vibration along the line for all those in the cell, and so is narrower than they would give wherever soft and stiff ones both take part. A cross-section is for direct capture by many phonons alone, into one final structure, and is the coefficient over √(3kT/m), with the density-of-states mass. It leaves out capture through excited or hydrogen-like states, other vibrations, Auger capture and light, so a real one can be far larger. The carrier is taken to be in its band, though many oxides trap holes by themselves. A host's atom between the sites, with an empty site beside it, has sometimes just swung aside by about 1 Å, with its bonds whole. A small v is a vacancy.", "notes_with_values_in_HSE06_unless_they_name_another_method": ["Some of these results are doubtful; see the notes after them."], "band_gap_eV": {"HSE06": 8.11, "DD-r²SCAN": 10.15, "HISS": 9.45, "r²SCAN": 7.15}, "level_above_valence_band_eV": {"HSE06": 1.5, "DD-r²SCAN": 2.59, "HISS": 2.05, "r²SCAN": 0.73}, "distance_between_the_minima_u½Å": {"HSE06": 1.94, "DD-r²SCAN": 2.05, "HISS": 2.07, "r²SCAN": 1.15}, "longest_move_of_an_atom_Å": {"HSE06": 0.17, "DD-r²SCAN": 0.19, "HISS": 0.19, "r²SCAN": 0.1}, "part_of_each_relaxation_energy_from_ions_beyond_the_cell_eV": 0.39, "states": [{"charge": 0, "net_spin_μB": 1, "structure_in_HSE06": "One Ga lies on a 6-fold site of Al, with 6 O at 1.80 to 2.17 Å. A 6-fold site of Al is empty, 2.72 Å from the Ga.", "relaxation_energy_eV": {"HSE06": 1.18, "DD-r²SCAN": 1.58, "HISS": 1.59, "r²SCAN": 0.64}, "phonon_energy_meV": {"HSE06": 47, "DD-r²SCAN": 49, "HISS": 49, "r²SCAN": 43}, "Huang_Rhys_factor": {"HSE06": 20.0, "DD-r²SCAN": 28.0, "HISS": 28.0, "r²SCAN": 9.4}}, {"charge": -1, "net_spin_μB": 2, "structure_in_HSE06": "One Ga lies on a 6-fold site of Al, with 6 O at 1.80 to 2.22 Å. A 6-fold site of Al is empty, 2.58 Å from the Ga.", "relaxation_energy_eV": {"DD-r²SCAN": 1.53, "r²SCAN": 0.7}, "phonon_energy_meV": {"HSE06": 48, "DD-r²SCAN": 51, "HISS": 51, "r²SCAN": 44}, "Huang_Rhys_factor": {"HSE06": 18.0, "DD-r²SCAN": 26.0, "HISS": 26.0, "r²SCAN": 11.0}}], "electron_capture": {"reaction": "Ga_Al–v_Al(0) + e⁻ → Ga_Al–v_Al(-1)", "centre": "neutral", "energy_released_eV": {"HSE06": 6.62, "DD-r²SCAN": 7.56, "HISS": 7.39, "r²SCAN": 6.42}, "barrier_rests_on_an_extended_curve_in": "HSE06, DD-r²SCAN and HISS", "barrier_on_the_curves_eV": {"HSE06": "over 2.5", "DD-r²SCAN": "over 2.5", "HISS": "over 2.5", "r²SCAN": "over 2.5"}, "Marcus's_barrier_eV": {"HSE06": "over 2.5", "DD-r²SCAN": "over 2.5", "HISS": "over 2.5", "r²SCAN": "over 2.5"}, "emitted_light_eV": {"HSE06": 5.54, "DD-r²SCAN": 6.03, "HISS": 5.87, "r²SCAN": 5.72}, "its_width_at_0_K_eV": {"r²SCAN": 0.56}, "absorbed_light_that_frees_the_carrier_eV": {"HSE06": 7.8, "DD-r²SCAN": 9.14, "HISS": 8.98, "r²SCAN": 7.06}, "no_cross_section": "No usable electron–phonon coupling was obtained."}, "hole_capture": {"reaction": "Ga_Al–v_Al(-1) + h⁺ → Ga_Al–v_Al(0)", "centre": "attractive", "energy_released_eV": {"HSE06": 1.5, "DD-r²SCAN": 2.59, "HISS": 2.05, "r²SCAN": 0.73}, "barrier_rests_on_an_extended_curve_in": "HSE06, DD-r²SCAN, HISS and r²SCAN", "barrier_on_the_curves_eV": {"HSE06": 0.01, "DD-r²SCAN": 0.18, "HISS": 0.04, "r²SCAN": 0.0}, "Marcus's_barrier_eV": {"HSE06": 0.03, "DD-r²SCAN": 0.17, "HISS": 0.04, "r²SCAN": 0.0}, "emitted_light_eV": {"HSE06": 0.32, "DD-r²SCAN": 1.01, "HISS": 0.47, "r²SCAN": 0.09}, "its_width_at_0_K_eV": {"DD-r²SCAN": 0.72}, "absorbed_light_that_frees_the_carrier_eV": {"HSE06": 2.58, "DD-r²SCAN": 4.12, "HISS": 3.58, "r²SCAN": 1.43}, "no_cross_section": "No usable electron–phonon coupling was obtained."}, "agreement_between_methods": {"the_level_lies": {"in the gap's lower half": "HSE06, DD-r²SCAN, HISS and r²SCAN"}, "the_lower_barrier_on_the_curves_is": {"the hole's": "HSE06, DD-r²SCAN, HISS and r²SCAN"}, "the_electron's_capture_is": {"inverted": "HSE06, DD-r²SCAN, HISS and r²SCAN"}, "the_hole's_capture_is": {"inverted": "HSE06, DD-r²SCAN, HISS and r²SCAN"}, "range_of_λ_among_the_hybrids_as_percent_of_its_mean": 30}, "atoms_in_HSE06": {"orbital_that_takes_the_carrier": "By Löwdin's projections at x = 0.5 and one k-point, which can make like atoms differ, it has 71% on O4 (mostly p) and 12% on O10 (mostly p), and 2% on the half of the atoms that is furthest from the defect.", "bonds_and_near_distances_that_change_most_Å_from_0_to_-1": ["O7–O4 3.250 → 3.108", "O4–Ga1 2.028 → 1.897", "O3–Ga1 1.912 → 2.039", "Al2–O11 1.888 → 2.004", "O4–O5 3.225 → 3.128", "Al2–O4 1.854 → 1.767", "Al3–O10 1.887 → 1.805", "Al1–O4 1.923 → 1.843", "O4–O9 4.129 → 4.053"], "shortest_distances_between_a_vacancy's_neighbours_Å": ["O–O 2.61 → 2.61 (2.53 in the perfect crystal)", "O–O 2.67 → 2.68 (2.53 in the perfect crystal)", "O–O 2.67 → 2.68 (2.53 in the perfect crystal)", "O–O 2.82 → 2.83 (2.62 in the perfect crystal)", "O–O 2.83 → 2.84 (2.62 in the perfect crystal)", "O–O 2.86 → 2.88 (2.73 in the perfect crystal)"], "columns": "atom | place at x = 0, in Å from the defect's middle | move to x = 1, in Å | moments at x = 0 and 1, in μB | Bader charges likewise", "nearest_atoms": ["Ga1 | -0.03 -1.32 0.31 | 0.06 0.12 -0.11 | -0.01 0.00 | 2.05 2.05", "O1 | -0.81 0.08 1.12 | 0.00 0.00 0.03 | 0.01 0.01 | -1.55 -1.56", "O2 | 1.73 -1.54 1.03 | 0.01 0.00 0.00 | -0.01 0.00 | -1.61 -1.63", "O3 | -0.93 -2.85 1.03 | 0.01 0.04 -0.01 | 0.00 0.00 | -1.62 -1.64", "O4 | 0.87 -0.33 -1.22 | -0.09 0.09 -0.04 | -0.74 0.04 | -0.98 -1.56", "O5 | 1.07 2.89 -1.17 | -0.01 -0.01 0.00 | 0.72 0.73 | -1.05 -1.05", "O6 | -1.45 -1.44 -1.19 | -0.02 -0.01 -0.01 | 0.00 0.00 | -1.65 -1.66", "O7 | -1.86 1.45 -1.17 | 0.01 -0.01 0.00 | 0.72 0.73 | -1.05 -1.05", "O8 | 1.56 1.31 1.11 | 0.01 0.01 0.03 | 0.00 0.01 | -1.69 -1.70", "O9 | -0.73 2.69 1.11 | 0.00 0.00 0.01 | 0.03 0.02 | -1.69 -1.69", "O10 | 0.79 -2.66 -1.19 | -0.01 -0.09 -0.01 | -0.12 0.00 | -1.58 -1.68", "Al1 | 0.02 -1.46 -2.52 | 0.04 0.02 0.07 | -0.01 0.00 | 2.59 2.59", "Al2 | 2.50 -0.04 -2.04 | -0.12 -0.01 0.07 | -0.01 0.00 | 2.59 2.58", "Al3 | 0.03 -4.18 -2.01 | 0.00 -0.01 0.01 | -0.01 0.00 | 2.59 2.58", "O11 | 3.88 -0.06 -3.33 | -0.02 0.01 0.01 | 0.00 0.00 | -1.73 -1.73"]}, "curves_in_HSE06": {"columns": "x | Q in u½Å | the cell's energy in eV above its own minimum, of Ga_Al–v_Al(0) | of Ga_Al–v_Al(-1). Brackets mark a point that the curve leaves out, as one charge's electrons are changing their state there or before it, and a dash one that wasn't obtained.", "points": ["-1.57 | -3.03 | 2.608 | (3.898)", "-1.16 | -2.24 | 1.406 | (2.589)", "-0.77 | -1.48 | 0.606 | (1.678)", "-0.38 | -0.74 | 0.147 | (1.085)", "0.00 | 0.00 | 0.000 | (0.688)", "0.25 | 0.48 | 0.061 | 0.449", "0.50 | 0.97 | 0.237 | 0.226", "0.75 | 1.45 | 0.505 | 0.061", "1.00 | 1.94 | (0.783) | 0.000", "1.38 | 2.68 | (1.093) | 0.158", "1.74 | 3.38 | – | 0.609", "2.12 | 4.10 | – | 1.407", "2.51 | 4.86 | – | 2.607"]}, "repeats": {"HSE06_in_80_sites_at_one_k_point": {"note": "A relaxation energy is a rough one, from an extended curve.", "level_above_valence_band_eV": 1.48, "distance_u½Å": 1.83, "relaxation_energies_eV": [1.25, 1.1], "barriers_eV": {"electron": "over 2.5", "hole": 0.01}}, "HSE06_in_380_sites_at_one_k_point": {"level_above_valence_band_eV": 1.49, "distance_u½Å": 1.98, "relaxation_energies_eV": [1.15], "barriers_eV": {"electron": "over 2.5", "hole": 0.02}}}, "host_crystal": {"primitive_cell_Å": ["-4.7596 0.0000 0.0000", "2.3798 -4.1219 0.0000", "-2.3798 1.3740 4.3321"], "supercell_matrix": [[-2, -3, -1], [0, 2, -1], [3, 0, -1]], "nearest_image_Å": 12.7, "means_over_directions_in_r²SCAN": {"optical_permittivity": 3.1, "static_permittivity": 10.1, "mean_longitudinal_optical_phonon_meV": 108}, "masses_of_one_band_and_valley_in_HSE06": {"electron": {"density_of_states": 0.38, "harmonic_mean": 0.38}, "hole": {"density_of_states": 2.1, "harmonic_mean": 0.9}}}, "notes_on_the_results": {"notes_with_values_in_HSE06_unless_they_name_another_method": ["In the search for starts Ga_Al–v_Al(0) had another spin within 0.1 eV, so its spin is undecided.", "In r²SCAN the search's lowest Ga_Al–v_Al(0) had a net spin of 3 μB, but that method's values here are at HSE06's spin.", "Ga_Al–v_Al(0) has opposed moments, and may be a broken-symmetry stand-in for its true spin state.", "This Ga_Al–v_Al(-1) lies 0.03 eV above the lowest that was found at that charge. The level between the two charges' lowest states is at 1.46 eV from the valence band's edge.", "In the search for starts Ga_Al–v_Al(-1) had another spin within 0.1 eV, so its spin is undecided.", "When the lowest Ga_Al–v_Al(-1) was given a hole, it relaxed to a state 0.22 eV above the lowest Ga_Al–v_Al(0).", "In HSE06, DD-r²SCAN and HISS Ga_Al–v_Al(-1) changes its electronic state on the way to the conduction band, probably as its remaining hole hops to the carrier's atom. Its curve is extended from before that change.", "In HSE06 the carrier changes its orbital on the defect between the minima. The curves keep to one orbital, so barriers beyond that change are less sure.", "In DD-r²SCAN and HISS the curves leave out one or more points at or between the minima, from where the energy or slope breaks from their trend, so barriers beyond that are less sure."]}, "run_times": ["HSE06 relaxation and search for lower electronic states in our DFT code, 4 runs (189 atoms): 21 to 43 s each on one H100.", "HSE06 in our DFT code: both charges' relaxations, the points of both curves, and the searches for lower electronic states, 3 runs (79 to 379 atoms): 88 to 742 s each on one H100.", "HSE06 relaxation of the perfect supercell, and band edges in the primitive cell, in our DFT code, 3 runs (80 to 380 atoms): 9 to 22 s each on one H200.", "HSE06 electron–phonon couplings with the band edges in our DFT code, 2 runs (189 to 379 atoms): 148 to 516 s each on one H100.", "DD-r²SCAN in our DFT code: both charges' relaxations, the points of both curves, and the searches for lower electronic states (189 atoms): 324 s on one H100.", "DD-r²SCAN relaxation of the perfect supercell, and band edges in the primitive cell, in our DFT code (190 atoms): 14 s on one H200.", "HISS in our DFT code: both charges' relaxations, the points of both curves, and the searches for lower electronic states (189 atoms): 339 s on one H100.", "HISS relaxation of the perfect supercell, and band edges in the primitive cell, in our DFT code (190 atoms): 28 s on one H200.", "r²SCAN in our DFT code: both charges' relaxations, the points of both curves, and the searches for lower electronic states (189 atoms): 1,054 s on 32 vCPUs (AMD EPYC 9755).", "r²SCAN relaxation of the perfect supercell, and band edges in the primitive cell, in our DFT code (190 atoms): 12 s on 32 vCPUs (AMD EPYC).", "HSE06 search for the two states' crossing in all coordinates, in our DFT code (189 atoms): 748 s on one H100.", "two points in the RPA on HSE06's orbitals in our DFT code, in the small cell, 2 runs (79 atoms): 124 to 129 s each on one H100."]}